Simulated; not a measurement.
{"title": "HF breaking the Si–O back bond of (*O)₂SiF(OH), with a second HF as the proton's relay, on amorphous SiO₂ with 4.1 OH per nm², at site 2", "sort": "cleavage of a back bond", "process": "chemical etching, by neutral molecules or atoms in a vacuum, with no ions, light or solvent", "equation": "(*O)₂SiF(OH) + HF(g) + HF(g) → (*O)SiF₂(OH) + *OH + HF(g)", "notation": "A star marks an atom that is bound to the rest of the solid, a dot a dangling bond, and (g) one molecule or atom in the gas.", "surface": "amorphous SiO₂ with 4.1 OH per nm². On the reacting Si atom, F took the place of OH. The values are those of this slab's site 2 alone, and a glass's other sites can differ widely, even with the same formula.", "molecules": ["HF, hydrogen fluoride"], "series": [{"series": "A molecule breaks one of a surface atom's bonds (the etchant: HF; the surface: amorphous SiO₂ with 4.1 OH per nm²; the site: 2; the bond: to *O (a back bond); the atom's end groups: F(OH); the atom's bonds to the solid: 2)", "what_changes": "the proton's relay", "here": "HF"}, {"series": "A molecule breaks one of a surface atom's bonds (the etchant: HF; the proton's relay: HF; the surface: amorphous SiO₂ with 4.1 OH per nm²; the site: 2; the bond: to *O (a back bond); the atom's bonds to the solid: 2)", "what_changes": "the atom's end groups", "here": "F(OH)"}, {"series": "A molecule breaks one of a surface atom's bonds (the etchant: HF; the proton's relay: HF; the atom's end groups: F(OH); the atom's bonds to the solid: 2; the kind of bond: one to the solid)", "what_changes": "the surface and its site", "here": "amorphous SiO₂ with 4.1 OH per nm²; site 2; (*O)₂SiF(OH); bond to *O (a back bond)"}], "method": {"slab": "The slab was cut from a glass that the learned potential PET-MAD-S 1.6 quenched from the melt, and that r²SCAN+rVV10 relaxed to zero stress. Its lower part is held, and the cut bonds there are capped with H or OH. That potential chose which silanols to condense, and annealed the top, and r²SCAN+rVV10 then chose among several forms. For this record DFT relaxed all but the 34 held atoms of the slab's 100 (Si₂₉H₁₁O₅₉F), in a periodic cell of 12.05 by 12.04 Å at 91° (1.45 nm²) that is 25 Å high.", "dft": "Plane-wave PAW DFT, with a cutoff of 570 eV (around which the plane waves fade out), the Γ point alone, Gaussian smearing of 0.01 eV and a dipole correction. Each gas is one molecule in a box, at the same cutoff. Structures were converged on r²SCAN+rVV10's own forces, to 0.03 eV/Å unless a doubt says otherwise, by our optimiser, in which a learned potential only chooses the next point. Each energy is then a single point with a search for lower electronic states, magnetic ones included. The values in HSE06-D3(BJ), rev-vdW-DF2, RPBE and ωB97M-V are such single points on r²SCAN+rVV10's structures, and not those methods' own minima or saddles. RPBE has no dispersion term, so can put a state that dispersion binds, as it does a large adsorbed molecule, far too high.", "search": "Paths were searched with the potential PET-MAD (PET-MAD-S 1.6, learned from r²SCAN without spin), with D3(BJ) added. From 2 choices of reacting atoms it relaxed 171 poses with the bonds half made, tried to climb from 21 of them to saddles, and drove the bonds from 16 other starts, and found 30 paths, repeats included. 5 of the lowest paths were then tried in DFT. The record gives one that runs downhill from the gas if there is one, and otherwise the lowest, preferring those without side reactions. Each saddle has a negative curvature in DFT, and was followed down on both sides. A lower path, or another reaction altogether, may exist. Any barrier between the gas and the path's start wasn't searched for in DFT. Beside those counts, a second search from 30 new starts, with another learned potential, offered DFT two further paths. The lowest product was also sought by a second search, from new starts. Adsorbed forms were then sought again, by 234 relaxations on PET-MAD, this time also keeping those in which a proton passes to a base. DFT relaxed none of the new forms.", "clusters": "A value “on a cluster” is the slab's in ωB97M-V, plus the named method's less ωB97M-V's on H7F3O3Si2, which is cut from each structure around the reacting atoms, with H on its 4 cut bonds. A gas is its own cluster. Those runs are the DFT code's, all-electron and scalar-relativistic, with the functionals in x2c-TZVPPall with added diffuse functions, and with no counterpoise correction. CCSD(T) is on restricted Hartree–Fock orbitals, with a frozen core and frozen natural orbitals, in x2c-TZVPPall, and MP2 adds the step to x2c-QZVPPall with diffuse functions, without extrapolating. Whatever the cluster leaves out, such as most of a molecule's binding by dispersion, stays the hybrid's. As a test of the cut, the change from r²SCAN+rVV10 to ωB97M-V in the barrier differs by 0.04 eV between cluster and slab, or 5% of that value. The lowest product has a cluster of its own, around its reacting atoms and any other changed bonds, which is cut from the surface before the step too. No test of that cut is given.", "zero_point_terms": "They are harmonic, from the vibrations of 11 atoms at and around the reacting bonds, with all the others held.", "warnings": "The optimiser's points go through the program's interface for dynamics, which can warn of a trajectory's energy whenever the search jumps to an unrelated structure. A real change of electronic state at a given structure shows against its single point, and is then listed as a doubt."}, "known_errors": ["Where 17 saddles from the same search were set against experiments, mostly for small molecules on silicon and metals, r²SCAN+rVV10's energy from the gas was off by 0.38 eV on average (70% of their mean size), and too low in 16. Against seven measured activation energies of eliminations from silanes, halodisilanes and germanes in the gas, r²SCAN+rVV10 with zero-point terms was off by 0.18 eV on average (8%), and missed our mark on the changes between like reactions (0.28 eV off, or about 100% of their mean size). On those molecules ωB97M-V (7%) and CCSD(T) (5%) met our marks. The highest step of one atom's removal didn't predict the measured activation energies of eight whole etches of Si and SiO₂, and missed our mark. Three of those, all by halogens or their atoms, had a stage for which no path to a stable product was found, and the other five were off by 0.8 eV on average (about 80%).", "In a random 44 steps with a whole barrier, a harder search from another seed moved that by a mean 0.04 eV (3%), and lowered no highest saddle by over 0.05 eV, but in two it found only a barrier 0.3 or 0.5 eV (5 or 48%) higher. Of eight with a partial or stray path, it lowered one by 1.05 eV (75% of those barriers' mean). Of 11 with no barrier, it gave a saddle in one. ", "Energies are electronic ones, extrapolated to no smearing, with no zero-point, thermal or entropy terms and no spin–orbit coupling. They hold for this slab and coverage, and the slab's size wasn't varied for this case.", "A lower adsorbed form may still lie nearby. "], "doubts": ["This is one patch of 1.5 nm² of one glass, whose sites differ from each other and from other patches'. It has strained small rings, and hollows about 5 Å deep."], "reacting_bonds": {"mechanism_searched": "The reacting Si atom gains F, and the O atom from which it parts gains H. The proton goes by way of a second HF, which takes it and gives up one of its own.", "site_and_mechanism": "by a relay", "bonds_to_form": ["Si72–F101", "F103–H102", "O70–H104"], "bonds_to_break": ["F101–H102", "F103–H104", "Si72–O70"]}, "outcome": "Two saddles were found on the path. The step's largest rise is from the path's start to the products apart.", "values": [{"quantity": "barrier", "definition": "The energy of saddle 1 less that of the path's start. It's the path's largest rise from a minimum to a later saddle.", "eV": {"r²SCAN+rVV10": 0.82, "CCSD(T) on a cluster": 1.08, "HSE06-D3(BJ)": 0.98, "rev-vdW-DF2": 0.86, "RPBE": 1.05, "ωB97M-V": 0.97}, "agreement": "The slab's 4 methods with dispersion span 0.16 eV, or 20% of r²SCAN+rVV10's value.", "zero_point_term_to_add_eV": {"r²SCAN+rVV10": -0.08}}, {"quantity": "saddle's energy from the gas", "definition": "The energy of saddle 1 less that of the reactants apart. It's negative where the saddle lies below the gas's level.", "eV": {"r²SCAN+rVV10": -0.44, "CCSD(T) on a cluster": 0.02, "HSE06-D3(BJ)": -0.08, "rev-vdW-DF2": -0.22, "RPBE": 0.68, "ωB97M-V": -0.14}, "agreement": "The slab's 4 methods with dispersion agree on the sign, and span 0.36 eV, or 82% of r²SCAN+rVV10's value. RPBE, without dispersion, has the opposite sign to r²SCAN+rVV10.", "zero_point_term_to_add_eV": {"r²SCAN+rVV10": 0.08}}, {"quantity": "reverse barrier", "definition": "The energy of saddle 1 less that of the path's end. It's the largest such rise on the way back from the path's end.", "eV": {"r²SCAN+rVV10": 0.64, "CCSD(T) on a cluster": 0.93, "HSE06-D3(BJ)": 0.78, "rev-vdW-DF2": 0.66, "RPBE": 0.94, "ωB97M-V": 0.82}, "agreement": "The slab's 4 methods with dispersion span 0.18 eV, or 28% of r²SCAN+rVV10's value.", "zero_point_term_to_add_eV": {"r²SCAN+rVV10": -0.1}}, {"quantity": "largest rise", "definition": "Each method's own largest rise from one state to a later one, between the reactants and the products, among the states that it calculated. In r²SCAN+rVV10 it's from the path's start to the products apart. In r²SCAN+rVV10 its surface after the step lies 0.38 eV above the lowest product found, so a better way to the gas may need up to that much less.", "eV": {"r²SCAN+rVV10": 0.91, "CCSD(T) on a cluster": 1.08, "HSE06-D3(BJ)": 0.98, "rev-vdW-DF2": 0.87, "RPBE": 1.05, "ωB97M-V": 0.97}, "agreement": "The slab's 4 methods with dispersion span 0.11 eV, or 12% of r²SCAN+rVV10's value.", "zero_point_term_to_add_eV": {"r²SCAN+rVV10": -0.08}}, {"quantity": "adsorption energy", "definition": "The energy of the path's start less that of the reactants apart. It's negative where the gas binds, before it reacts. Only places near the reacting sites were searched.", "eV": {"r²SCAN+rVV10": -1.26, "CCSD(T) on a cluster": -1.06, "HSE06-D3(BJ)": -1.06, "rev-vdW-DF2": -1.08, "RPBE": -0.37, "ωB97M-V": -1.11}, "agreement": "The slab's 4 methods with dispersion agree on the sign, and span 0.20 eV, or 16% of r²SCAN+rVV10's value. RPBE, without dispersion, has the same sign as r²SCAN+rVV10.", "zero_point_term_to_add_eV": {"r²SCAN+rVV10": 0.15}}, {"quantity": "reaction energy", "definition": "The energy of the products apart less that of the reactants apart. It's negative where the step releases energy. The surface after was relaxed from this path's end, and may not be in its lowest form.", "eV": {"r²SCAN+rVV10": -0.35, "CCSD(T) on a cluster": -0.27, "HSE06-D3(BJ)": -0.2, "rev-vdW-DF2": -0.21, "RPBE": 0.09, "ωB97M-V": -0.31}, "agreement": "The slab's 4 methods with dispersion agree on the sign, and span 0.15 eV, or 43% of r²SCAN+rVV10's value. RPBE, without dispersion, has the opposite sign to r²SCAN+rVV10.", "zero_point_term_to_add_eV": {"r²SCAN+rVV10": 0.08}}, {"quantity": "reaction energy to the lowest product found", "definition": "The same equation's energy, to the lowest product of a separate search over sites and conformers, which a learned potential proposed and DFT relaxed. No path to that product was calculated. This case's series take this value. Its route or site: by a relay. In it O60 is bonded to H104 and Si46; Si72 is bonded to F100, F101, O94 and O70; F101 is bonded to Si72; H104 is bonded to O60.", "eV": {"r²SCAN+rVV10": -0.73, "CCSD(T) on a cluster": -0.65, "HSE06-D3(BJ)": -0.62, "rev-vdW-DF2": -0.68, "RPBE": -0.55, "ωB97M-V": -0.69}, "agreement": "The slab's 4 methods with dispersion agree on the sign, and span 0.11 eV, or 15% of r²SCAN+rVV10's value. RPBE, without dispersion, has the same sign as r²SCAN+rVV10."}, {"quantity": "reaction energy before anything leaves", "definition": "The energy of the path's end less that of the reactants apart.", "eV": {"r²SCAN+rVV10": -1.08, "CCSD(T) on a cluster": -0.91, "HSE06-D3(BJ)": -0.86, "rev-vdW-DF2": -0.87, "RPBE": -0.26, "ωB97M-V": -0.96}, "agreement": "The slab's 4 methods with dispersion agree on the sign, and span 0.22 eV, or 20% of r²SCAN+rVV10's value. RPBE, without dispersion, has the same sign as r²SCAN+rVV10.", "zero_point_term_to_add_eV": {"r²SCAN+rVV10": 0.18}}, {"quantity": "desorption energy of what leaves", "definition": "The energy of the products apart less that of the path's end. It includes the surface's relaxation afterwards, and no barrier to it was searched for. In r²SCAN+rVV10 its surface after the step lies 0.38 eV above the lowest product found, so a better way to the gas may need up to that much less.", "eV": {"r²SCAN+rVV10": 0.72, "CCSD(T) on a cluster": 0.64, "HSE06-D3(BJ)": 0.66, "rev-vdW-DF2": 0.66, "RPBE": 0.35, "ωB97M-V": 0.65}, "agreement": "The slab's 4 methods with dispersion agree on the sign, and span 0.07 eV, or 10% of r²SCAN+rVV10's value. RPBE, without dispersion, has the same sign as r²SCAN+rVV10.", "zero_point_term_to_add_eV": {"r²SCAN+rVV10": -0.1}}], "rate_constants": {"about": "log₁₀ of rates in s⁻¹ over one saddle at one site, by harmonic transition-state theory. Each takes its method's energies, and r²SCAN+rVV10's quantum vibrations of the atoms that the zero-point terms cover, with those under 50 cm⁻¹ raised to that. The spread is that of the methods with dispersion. It isn't the whole error, since tunnelling, other paths, anharmonic motion and the other atoms' entropy are left out. None is given where a barrier is too low for the theory, or from a molecule that the method binds by under 3kT. They haven't been checked against measurements, and aren't rates of growth or etching.", "tables": [{"of": "From the path's start over saddle 1. The molecule can desorb instead, so this doesn't rank gases by how readily they react.", "rates": [{"celsius": 25, "log10_per_second": {"r²SCAN+rVV10": -0.9, "CCSD(T) on a cluster": -5.3, "HSE06-D3(BJ)": -3.6, "rev-vdW-DF2": -1.6, "RPBE": -4.8, "ωB97M-V": -3.4}, "spread_in_decades": 4.4}, {"celsius": 250, "log10_per_second": {"r²SCAN+rVV10": 4.3, "CCSD(T) on a cluster": 1.8, "HSE06-D3(BJ)": 2.8, "rev-vdW-DF2": 3.9, "RPBE": 2.1, "ωB97M-V": 2.9}, "spread_in_decades": 2.5}, {"celsius": 600, "log10_per_second": {"r²SCAN+rVV10": 7.0, "CCSD(T) on a cluster": 5.5, "HSE06-D3(BJ)": 6.1, "rev-vdW-DF2": 6.8, "RPBE": null, "ωB97M-V": 6.2}, "spread_in_decades": 1.5}]}, {"of": "Backwards from the path's end over saddle 1. The molecule can desorb instead, so this doesn't rank gases by how readily they react.", "rates": [{"celsius": 25, "log10_per_second": {"r²SCAN+rVV10": 2.8, "CCSD(T) on a cluster": -2.1, "HSE06-D3(BJ)": 0.4, "rev-vdW-DF2": 2.5, "RPBE": -2.3, "ωB97M-V": -0.2}, "spread_in_decades": 4.9}, {"celsius": 250, "log10_per_second": {"r²SCAN+rVV10": 6.5, "CCSD(T) on a cluster": 3.7, "HSE06-D3(BJ)": 5.1, "rev-vdW-DF2": 6.3, "RPBE": 3.6, "ωB97M-V": 4.8}, "spread_in_decades": 2.8}, {"celsius": 600, "log10_per_second": {"r²SCAN+rVV10": 8.4, "CCSD(T) on a cluster": 6.8, "HSE06-D3(BJ)": 7.6, "rev-vdW-DF2": 8.3, "RPBE": 6.7, "ωB97M-V": 7.4}, "spread_in_decades": 1.6}]}]}, "notes": ["The path was built on another form of the surface, to which the potential relaxed it. In DFT that lies 0.04 eV below the prepared one, whose place it takes as the reference.", "Where two minima follow each other on the path, the saddle between them wasn't located. They can differ in conformation or in bonding."], "states": {"about": "All of these are r²SCAN+rVV10's, unless a key names another method. An atom's number is its place in the cell, and a bonded neighbour is any atom within about 1.3 times the sum of the covalent radii, which at a saddle can be a mere contact. Energies count from the surface before the step, with any arriving gas far away. An imaginary wavenumber is from DFT's curvature along a direction that the optimiser's model gave, so its size is a lower limit. Stiff vibrations are the harmonic ones above 1300 cm⁻¹, of the atoms around the reacting bonds alone. A slab's gap and edges are those of the whole thin slab at its k-points, surface states and underside included, so they aren't the material's own. Where a molecule has no bound empty level, its LUMO is a state of its box. The dipole is the whole cell's, and is positive where its positive end is on top.", "in_order": [{"state": "the surface before the step", "is": "a minimum", "lengths_Å": {"Si72–O70": 1.61}, "stiff_vibrations_per_cm": [3560], "bonded_neighbours_Å": {"O70": "Si79 1.61, Si72 1.61", "Si72": "F100 1.59, O94 1.59, O70 1.61, O60 1.63"}, "bader_charges_e": {"O70": -1.68, "Si72": 3.36}, "gap_eV": {"r²SCAN+rVV10": 6.39, "HSE06-D3(BJ)": 7.5}, "band_edges_from_the_vacuum_eV": {"r²SCAN+rVV10": {"highest_filled": -8.2, "lowest_empty": -1.81}, "HSE06-D3(BJ)": {"highest_filled": -9.12, "lowest_empty": -1.63}}, "dipole_e_Å": -0.42, "angles_deg": {"Si72–O70–Si79": 141}}, {"state": "the first arriving gas", "is": "a molecule of HF", "lengths_Å": {"F101–H102": 0.92}, "stiff_vibrations_per_cm": [4095], "bonded_neighbours_Å": {"F101": "H102 0.92", "H102": "F101 0.92"}, "bader_charges_e": {"F101": -0.72, "H102": 0.72}, "homo_lumo_gap_eV": {"r²SCAN+rVV10": 9.73, "HSE06-D3(BJ)": 10.74}}, {"state": "the second arriving gas", "is": "a molecule of HF", "lengths_Å": {"F103–H104": 0.92}, "stiff_vibrations_per_cm": [4095], "bonded_neighbours_Å": {"F103": "H104 0.92", "H104": "F103 0.92"}, "bader_charges_e": {"F103": -0.72, "H104": 0.72}, "homo_lumo_gap_eV": {"r²SCAN+rVV10": 9.73, "HSE06-D3(BJ)": 10.74}}, {"state": "the path's start", "is": "a minimum", "energy_eV": -1.26, "lengths_Å": {"Si72–F101": 3.47, "F103–H102": 2.8, "O70–H104": 1.66, "F101–H102": 0.97, "F103–H104": 0.95, "Si72–O70": 1.64}, "stiff_vibrations_per_cm": [3072, 3512, 3566], "bonded_neighbours_Å": {"O70": "Si72 1.64, Si79 1.65", "Si72": "F100 1.58, O60 1.60, O94 1.60, O70 1.64", "F101": "H102 0.97", "H102": "F101 0.97", "F103": "H104 0.95", "H104": "F103 0.95"}, "bader_charges_e": {"O70": -1.67, "Si72": 3.36, "F101": -0.79, "H102": 0.74, "F103": -0.77, "H104": 0.74, "sum over the atoms from the gas": -0.07}, "gap_eV": {"r²SCAN+rVV10": 6.34, "HSE06-D3(BJ)": 7.47}, "dipole_e_Å": -0.62}, {"state": "saddle 1", "is": "a saddle", "energy_eV": -0.44, "lengths_Å": {"Si72–F101": 1.94, "F103–H102": 1.16, "O70–H104": 1.18, "F101–H102": 1.14, "F103–H104": 1.16, "Si72–O70": 1.72}, "angles_deg": {"H102–F101–Si72": 117, "O70–Si72–F101": 82, "F101–H102–F103": 155, "H104–F103–H102": 85, "F103–H104–O70": 163, "Si72–O70–H104": 118}, "imaginary_wavenumber_per_cm": 716, "stiff_vibrations_per_cm": [1346, 1684, 1975, 3865], "bonded_neighbours_Å": {"O70": "H104 1.18, Si79 1.67, Si72 1.72", "Si72": "O60 1.62, O94 1.64, O70 1.72, F100 1.63, F101 1.94", "F101": "H102 1.14, Si72 1.94", "H102": "F101 1.14, F103 1.16", "F103": "H104 1.16, H102 1.16", "H104": "F103 1.16, O70 1.18"}, "bader_charges_e": {"O70": -1.6, "Si72": 3.37, "F101": -0.81, "H102": 0.73, "F103": -0.73, "H104": 0.69}, "gap_eV": {"r²SCAN+rVV10": 6.22, "HSE06-D3(BJ)": 7.33}, "dipole_e_Å": -0.35}, {"state": "intermediate 1", "is": "a minimum", "energy_eV": -0.83, "lengths_Å": {"Si72–F101": 1.66, "F103–H102": 0.97, "O70–H104": 1.01, "F101–H102": 2.27, "F103–H104": 1.51, "Si72–O70": 1.8}}, {"state": "intermediate 2", "is": "a minimum", "energy_eV": -1.05, "lengths_Å": {"Si72–F101": 1.69, "F103–H102": 0.97, "O70–H104": 1.0, "F101–H102": 2.63, "F103–H104": 1.58, "Si72–O70": 1.8}}, {"state": "saddle 2", "is": "a saddle", "energy_eV": -0.84, "lengths_Å": {"Si72–F101": 1.62, "F103–H102": 0.96, "O70–H104": 0.99, "F101–H102": 2.79, "F103–H104": 1.69, "Si72–O70": 2.16}, "angles_deg": {"H102–F101–Si72": 136, "O70–Si72–F101": 76, "F101–H102–F103": 89, "H104–F103–H102": 111, "F103–H104–O70": 178, "Si72–O70–H104": 113}, "imaginary_wavenumber_per_cm": 89, "stiff_vibrations_per_cm": [3168, 3398, 3876], "bonded_neighbours_Å": {"O70": "H104 0.99, Si79 1.65, Si72 2.16", "Si72": "F100 1.60, F101 1.62, O60 1.62, O94 1.65, O70 2.16", "F101": "Si72 1.62", "H102": "F103 0.96", "F103": "H102 0.96", "H104": "O70 0.99"}, "bader_charges_e": {"O70": -1.5, "Si72": 3.37, "F101": -0.88, "H102": 0.75, "F103": -0.77, "H104": 0.67}, "gap_eV": {"r²SCAN+rVV10": 6.17, "HSE06-D3(BJ)": 7.31}, "dipole_e_Å": -0.55}, {"state": "the path's end", "is": "a minimum", "energy_eV": -1.08, "lengths_Å": {"Si72–F101": 1.58, "F103–H102": 0.96, "O70–H104": 0.97, "F101–H102": 3.26, "F103–H104": 1.83, "Si72–O70": 2.94}, "stiff_vibrations_per_cm": [3277, 3595, 3785], "bonded_neighbours_Å": {"O70": "H104 0.97, Si79 1.62", "Si72": "F100 1.58, F101 1.58, O60 1.61, O94 1.61", "F101": "Si72 1.58", "H102": "F103 0.96", "F103": "H102 0.96", "H104": "O70 0.97"}, "bader_charges_e": {"O70": -1.48, "Si72": 3.37, "F101": -0.86, "H102": 0.74, "F103": -0.78, "H104": 0.65}, "gap_eV": {"r²SCAN+rVV10": 6.23, "HSE06-D3(BJ)": 7.39}, "dipole_e_Å": -0.65}, {"state": "the surface after the step", "is": "a minimum", "lengths_Å": {"Si72–F101": 1.58, "O70–H104": 0.96, "Si72–O70": 2.94}, "stiff_vibrations_per_cm": [3768, 3844], "bonded_neighbours_Å": {"O70": "H104 0.96, Si79 1.63", "Si72": "F100 1.58, F101 1.58, O60 1.61, O94 1.61", "F101": "Si72 1.58", "H104": "O70 0.96"}, "bader_charges_e": {"O70": -1.44, "Si72": 3.37, "F101": -0.86, "H104": 0.62}, "gap_eV": {"r²SCAN+rVV10": 6.38, "HSE06-D3(BJ)": 7.5}, "band_edges_from_the_vacuum_eV": {"r²SCAN+rVV10": {"highest_filled": -8.32, "lowest_empty": -1.94}, "HSE06-D3(BJ)": {"highest_filled": -9.24, "lowest_empty": -1.74}}, "dipole_e_Å": -0.49}, {"state": "the leaving gas", "is": "a molecule of HF", "lengths_Å": {"F103–H102": 0.92}, "stiff_vibrations_per_cm": [4091], "bonded_neighbours_Å": {"H102": "F103 0.92", "F103": "H102 0.92"}, "bader_charges_e": {"H102": 0.72, "F103": -0.72}, "homo_lumo_gap_eV": {"r²SCAN+rVV10": 9.74, "HSE06-D3(BJ)": 10.74}}]}, "structures": {"about": "Positions in Å of the reacting groups and the atoms that hold them, with the vacuum along +z. The minima and saddles are r²SCAN+rVV10's. The slab is periodic in its plane, so two bonded atoms may be printed a cell apart.", "the path's start": "O60 8.00 5.94 13.03; O70 9.73 6.74 14.90; Si72 8.56 5.66 14.50; Si79 11.35 6.41 14.89; O94 7.42 5.58 15.63; F100 9.32 4.27 14.51; F101 6.26 7.99 15.67; H102 6.56 8.88 15.42; F103 9.34 9.22 15.57; H104 9.46 8.31 15.37", "saddle 1": "O60 8.00 5.97 13.08; O70 9.85 6.82 15.05; Si72 8.46 5.91 14.62; Si79 11.45 6.34 14.95; O94 7.46 5.38 15.81; F100 9.34 4.54 14.57; F101 7.58 7.60 14.92; H102 8.23 8.46 15.30; F103 9.22 8.96 15.64; H104 9.70 7.94 15.38", "saddle 2": "O60 7.90 5.98 13.09; O70 9.69 7.12 14.83; Si72 7.85 5.99 14.71; Si79 11.25 6.56 14.89; O94 6.52 5.17 15.25; F100 8.88 4.88 15.21; F101 7.37 7.44 15.25; H102 8.53 9.97 15.52; F103 9.32 9.55 15.88; H104 9.55 8.02 15.20", "the path's end": "O60 7.83 5.97 13.10; O70 9.71 7.53 14.66; Si72 7.25 5.93 14.60; Si79 11.12 6.74 14.83; O94 5.88 5.09 14.72; F100 8.31 5.28 15.56; F101 6.92 7.36 15.20; H102 8.49 10.17 15.70; F103 9.29 9.88 16.13; H104 9.62 8.32 15.22"}, "run_times": ["r²SCAN+rVV10 relaxation, with the learned potential PET-MAD choosing the steps, 15 runs (100 to 104 atoms): 34 to 153 s each on 16 vCPUs (AMD EPYC, Intel Xeon).", "r²SCAN+rVV10 single point, with a search for lower electronic states, 21 runs (100 to 104 atoms): 41 to 86 s each on 16 vCPUs (AMD EPYC, Intel Xeon).", "search for the lowest product with the learned potential PET-MAD and D3(BJ), 2 runs (102 to 104 atoms): 550 to 598 s each on 16 vCPUs (AMD EPYC, Intel Xeon).", "search for the step's paths with the learned potential PET-MAD and D3(BJ) (104 atoms): 3,320 s on 16 vCPUs (Intel Xeon).", "starts for a second search with the learned potential PET-MAD and D3(BJ) (104 atoms): 578 s on 8 vCPUs (AMD EPYC).", "searches for saddles and their ends with a learned potential, and not DFT (104 atoms): 71 s on one shared H100.", "single points on a second search's paths with the learned potential PET-MAD and D3(BJ) (104 atoms): 218 s on 4 vCPUs (AMD EPYC).", "r²SCAN+rVV10 relaxation of a molecule in the DFT code, with the learned potential PET-MAD choosing the steps, 2 runs (2 atoms): 11 to 18 s each on 8 vCPUs (AMD EPYC, Intel Xeon).", "r²SCAN+rVV10 single point of a molecule in the DFT code, with a search for lower electronic states, 2 runs (2 atoms): 17 to 30 s each on 8 vCPUs (AMD EPYC).", "r²SCAN+rVV10 search for saddles and their ends in the DFT code, with the learned potential PET-MAD choosing the steps (104 atoms): 1,223 s on 16 vCPUs (AMD EPYC).", "first guesses at the step's saddles with the learned potential PET-MAD and D3(BJ) (102 atoms): 385 s on 16 vCPUs (Intel Xeon).", "relaxations with a learned potential, and not DFT (102 atoms): 44 s on one shared H100.", "checks of the proposed structures with the learned potential PET-MAD and D3(BJ) (102 atoms): 78 s on 8 vCPUs (Intel Xeon).", "rev-vdW-DF2 single point, with a search for lower electronic states, 2 runs (100 to 102 atoms): 37 to 72 s each on 16 vCPUs (AMD EPYC).", "RPBE single point, with a search for lower electronic states, 2 runs (100 to 102 atoms): 24 to 38 s each on 16 vCPUs (AMD EPYC).", "HSE06-D3(BJ) single point, with a search for lower electronic states (102 atoms): 253 s on 16 vCPUs (AMD EPYC).", "ωB97M-V single point, with a search for lower electronic states (102 atoms): 1,458 s on 16 vCPUs (AMD EPYC).", "rev-vdW-DF2 single point of a molecule in the DFT code, with a search for lower electronic states, 2 runs (2 atoms): 9 to 14 s each on 8 vCPUs (AMD EPYC, Intel Xeon).", "RPBE single point of a molecule in the DFT code, with a search for lower electronic states, 2 runs (2 atoms): 6 to 12 s each on 8 vCPUs (AMD EPYC).", "HSE06-D3(BJ) single point of a molecule in the DFT code, with a search for lower electronic states, 2 runs (2 atoms): 12 to 15 s each on 8 vCPUs (AMD EPYC, Intel Xeon).", "ωB97M-V single point of a molecule in the DFT code, with a search for lower electronic states, 2 runs (2 atoms): 30 to 64 s each on 8 vCPUs (AMD EPYC).", "HSE06-D3(BJ) single point, with a search for lower electronic states (100 atoms): 19 s on one H200.", "ωB97M-V single point, with a search for lower electronic states (100 atoms): 21 s on one H200.", "rev-vdW-DF2 single points on 5 structures in the DFT code, with a search for lower electronic states (104 atoms): 167 s on 16 vCPUs (AMD EPYC).", "RPBE single points on 5 structures in the DFT code, with a search for lower electronic states (104 atoms): 218 s on 16 vCPUs (Intel Xeon).", "HSE06-D3(BJ) single points on 5 structures in the DFT code, with a search for lower electronic states (104 atoms): 65 s on one H200.", "ωB97M-V single points on 5 structures in the DFT code, with a search for lower electronic states (104 atoms): 98 s on one H200.", "r²SCAN+rVV10 force constants by finite differences in the DFT code, 6 runs (100 to 104 atoms): 277 to 742 s each on 16 vCPUs (AMD EPYC, Intel Xeon).", "r²SCAN+rVV10 force constants by finite differences in the DFT code, 2 runs (2 atoms): 25 to 38 s each on 8 vCPUs (AMD EPYC, Intel Xeon).", "search for adsorbed complexes with the learned potential PET-MAD and D3(BJ), 2 runs (104 atoms): 766 to 813 s each on 16 vCPUs (AMD EPYC).", "single points of a molecule or a capped cluster in HSE06-D3(BJ), ωB97M-V, r²SCAN+rVV10, in a triple-zeta basis, in the DFT code, 10 runs (2 to 15 atoms): 3 to 15 s each on 8 vCPUs (AMD EPYC, AMD EPYC 9755).", "CCSD(T) of a molecule or a capped cluster in a triple-zeta basis, with MP2 in a quadruple-zeta one, in the DFT code, 8 runs (11 to 15 atoms): 18 to 87 s each on 16 vCPUs (AMD EPYC, AMD EPYC 9755, Intel Xeon).", "CCSD(T) of a molecule or a capped cluster in a triple-zeta basis, with MP2 in a quadruple-zeta one, in the DFT code, 2 runs (2 atoms): 4 to 7 s each on 8 vCPUs (AMD EPYC)."]}